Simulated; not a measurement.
{"formula": "Sr2InSnO6", "space_group": "P2_1/c", "property": "band gap", "method": {"name": "HSE06, without phonons or spin–orbit coupling", "program": "The DFT code, with its own PAW data", "known_error": "We have no test on such magnets, and in our tests on 44 magnetic insulators of 3d metals HSE06 missed the measured gap by 0.7 eV on average."}, "notes": ["HSE06 with spin–orbit coupling isn't set up here for magnets.", "Spin–orbit coupling, which is left out, may change this gap.", "The remaining notes are on the crystal's structure and ground state.", "r²SCAN can give a metal moments that are too large, or that the real one lacks, and can choose the wrong order."], "caution": "The crystal's structure or ground state is in some doubt; see the notes after the results.", "values": {"band_gap_eV": 0.23, "gap_type": null, "least_direct_gap_eV": null, "band_gap_with_spin_orbit_eV": null, "sizes_of_the_largest_moments_within_atomic_spheres_μB": {"O": 0.24}}, "structure": {"cell": {"a": 5.821, "b": 5.791, "c": 10.021, "beta": 125.23}, "sites": [["Sr", "4e", 0.2417, 0.0327, 0.7489], ["In", "2a", 0, 0, 0], ["Sn", "2d", 0.5, 0, 0.5], ["O", "4e", 0.1808, 0.2102, 0.46], ["O", "4e", 0.2475, 0.7221, 0.457], ["O", "4e", 0.3334, 0.0199, 0.2556]], "relaxed_in": "r²SCAN", "starting_structure": "a calculated one from the Alexandria database"}, "ground_state": {"method": "r²SCAN", "program": "dft", "energy_above_hull_meV_per_atom": 104, "band_gap_eV": 0.0, "band_gap_with_spin_orbit_eV": 0.0, "magnetic_order": "ferromagnetic"}, "notes_on_the_results": {"notes": ["By itself the majority spin has a gap of 4.14 eV, and the minority spin one of 0.23.", "The band edges were sought over the whole zone, but the least direct gap wasn't.", "HSE06's state is the lowest that the DFT code found in a search among other orbitals, spin states and valences, in the ground state's cell and magnetic order.", "It lies 1.1 meV per atom below the state that HSE06 reaches without a search, which has no gap.", "So the result hangs on a very small difference in energy.", "Atoms of O whose moments are alike in size in r²SCAN, at about 0.16 μB, have from 0.06 to 0.24 μB in it.", "The search can miss a lower state, and doesn't try orders of the charges or orbitals that need a larger cell.", "The gap is from a k-mesh of 75 points, and changes by under 1% on one of 196.", "The remaining notes are on the crystal's structure and ground state.", "The crystal's carriers and moments are those of holes in its anions' p bands. A functional without exact exchange spreads such holes too far, and so can a hybrid on the same symmetric structure. A real crystal would probably trap them, on single anions or in bonds between two, and not be a magnetic metal."]}, "run_times": {"this_property": ["HSE06 single point (20 atoms, 75 k-points, spin-polarised): 3.2 min on 16 vCPUs (Intel Xeon).", "HSE06 search for a lower state of the electrons (20 atoms, 75 k-points, spin-polarised): 16 min on 16 vCPUs (Intel Xeon).", "HSE06 single point with a search for the band edges (20 atoms, 75 k-points, spin-polarised): 54 s on 16 vCPUs (Intel Xeon).", "HSE06 single point with a search for the band edges, on a denser k-mesh (20 atoms, 196 k-points, spin-polarised): 3.5 min on 16 vCPUs (Intel Xeon).", "Together these used 6.3 vCPU-hours."]}}